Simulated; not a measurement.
{"formula": "BaClF", "space_group": "P4/nmm", "property": "sound speeds, the Debye temperature, and rough estimates of the thermal conductivity", "method": {"name": "Christoffel's equation for sound, starting from the crystal as relaxed in rVV10", "program": "VASP 6.6.1", "run_in": "rVV10", "by_quantity": ["Debye temperature, longitudinal speed of sound, transverse speed of sound: rVV10, from the elastic constants"], "in_general": "The elastic constants, from strained cells in the ground state's own method, give the speeds and the Debye temperature. Cahill's model gives the conductivity of a glass, and Slack's formula a rough one for the crystal, with no scattering calculated and the anharmonicity guessed from Poisson's ratio. In our test on 51 measured crystals, with r²SCAN's elastic constants, Slack's was typically off by a factor of 2.6, either way. The ground state's own program gives the stresses. Our own scripts fit the elastic constants to them, and apply the published formulas."}, "values": {"longitudinal_sound_speed_of_a_polycrystal_in_km/s": 4.1, "shear_sound_speed_of_a_polycrystal_in_km/s": 2.13, "Debye_mean_of_the_sound_speeds_in_km/s": 2.38, "highest_sound_speed_in_any_direction_in_km/s": 4.17, "lowest_sound_speed_in_any_direction_in_km/s": 1.94, "acoustic_impedance_of_a_polycrystal_in_MRayl": 18.6, "Debye_temperature_from_the_elastic_constants_in_K": 248, "least_lattice_thermal_conductivity_at_300_K_by_Cahill's_model_in_W/(m_K)": 0.54, "lattice_thermal_conductivity_at_300_K_by_Slack's_formula_in_W/(m_K)": 2.5}, "structure": {"origin_choice": 2, "cell": {"a": 4.398, "c": 7.264}, "sites": [["Ba", "2c", 0.25, 0.25, 0.206], ["Cl", "2c", 0.25, 0.25, 0.6473], ["F", "2a", 0.75, 0.25, 0]], "relaxed_in": "rVV10", "starting_structure": "a measured one from the Crystallography Open Database"}, "notes_on_the_results": {"notes": ["Sound, from the elastic constants by VASP's rVV10: in a polycrystal 4.10 km/s lengthwise and 2.13 in shear, from a bulk modulus of 48.8 GPa, a shear modulus of 20.6 GPa and a density of 4.53 g/cm³. Its acoustic impedance is 18.6 MRayl.", "The three waves' speeds in km/s are 4.14, 2.37 and 2.11 along a; 3.91, 2.11 and 2.11 along c. Over all directions they range from 1.94 to 4.17.", "Debye temperature: 248 K, from a mean speed of 2.38 km/s, which is over the single crystal's directions and weights the slowest waves most.", "Cahill's model gives 0.54 W/(m K) at 300 K for the conductivity that its lattice would have as a glass, which is roughly the least that it could have.", "Slack's formula gives 2.5 W/(m K) at 300 K, for 6 atoms in the primitive cell and a Grüneisen parameter of 1.87, which is only guessed from Poisson's ratio, 0.32. No scattering of phonons was calculated."]}, "run_times": {"this_calculation": ["The learned potential PET-OMat, finite-difference Hessian to precondition DFT's relaxation, 5 runs (6 atoms): 8 to 10 s each on 4 vCPUs (Intel Xeon), summing to 45 s.", "VASP, rVV10 relaxation in a fixed cell for the elastic constants, 5 runs (6 atoms, 128 k-points, 2 steps): 49 s to 2.5 min each on 16 vCPUs, summing to 8.4 min.", "Together these used 2.3 vCPU-hours."]}}